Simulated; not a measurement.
{"formula": "MnIn2F8", "space_group": "C2/m", "property": "Bader charges", "method": {"name": "r²SCAN+U (U = 1.7 eV on Mn), with Bader's analysis of the density", "program": "our DFT code", "known_error": "In our tests on over 100 crystals, our DFT code's and VASP's mean charges of an element differed by 0.01 e in the median, and by about 0.3 e at most, in perchlorates, where our DFT code's match a calculation with all the electrons."}, "notes": ["A Bader charge is not an oxidation state: in a salt it's usually smaller, and in an alloy it also counts how the atoms share the space.", "Our own script averages the atoms' charges, and gives any maximum of the density on a bond between two like atoms of a non-metal or metalloid to those atoms.", "The remaining notes are on the crystal's structure and ground state.", "In our tests on five chlorides and bromides, the gap in r²SCAN with a U was up to 1.5 eV too narrow. We have tested no fluoride, whose gap may be several eV too narrow.", "r²SCAN+U can choose the wrong magnetic order, or give one to a crystal that really has none."], "values": {"mean_charges_e": {"Mn": 1.69, "In": 2.23, "F": -0.77}, "mean_basin_volumes_Å3": {"Mn": 10.4, "In": 11.0, "F": 14.5}}, "structure": {"cell": {"a": 8.867, "b": 6.678, "c": 5.153, "beta": 104.16}, "sites": [["Mn", "2a", 0, 0, 0], ["In", "4i", 0.3201, 0, 0.5631], ["F", "4i", 0.1661, 0, 0.7964], ["F", "4i", 0.4361, 0, 0.252], ["F", "8j", 0.1455, 0.1939, 0.2988]], "relaxed_in": "r²SCAN+U (U = 1.7 eV on Mn)", "starting_structure": "a calculated one from the Alexandria database"}, "ground_state": {"method": "r²SCAN+U", "program": "our DFT code", "energy_above_hull_meV_per_atom": 21, "magnetic_order": "antiferromagnetic"}, "run_times": {"this_property": ["Our DFT code, r²SCAN+U single point with Bader charges (22 atoms, 120 k-points, spin-polarised): 26 s on 16 vCPUs (AMD EPYC)."]}}